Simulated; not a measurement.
{"formula": "SiO2", "space_group": "P4_12_12", "property": "band gap under pressure", "method": {"name": "r²SCAN, from cells of slightly less and more volume with the shape and atoms relaxed, at 0 K", "program": "dft", "known_error": "In our tests of r²SCAN on nine mostly stiff crystals without moments, the gap's dE/d ln V was on average 1.0 eV from the measured one and its dE/dP 7 meV per GPa, though a soft crystal's error per GPa can be many times that."}, "notes": ["The remaining notes are on the crystal's structure and ground state.", "A real form can lie above another if it is made at high pressure or temperature. DFT can also misrank two forms, as r²SCAN puts rutile above anatase, and hcp Co above bcc.", "The gap in r²SCAN is typically 20 to 30% too narrow, by our tests."], "caution": "The crystal's structure or ground state is in some doubt; see the notes after the results.", "structure": {"cell": {"a": 4.984, "c": 6.926}, "sites": [["Si", "4a", 0.1982, 0.1982, 0], ["O", "8b", 0.1081, 0.7616, 0.4309]], "relaxed_in": "r²SCAN", "starting_structure": "a measured one from the Crystallography Open Database"}, "values": {"gap_slope_with_pressure_meV_per_GPa": 136, "gap_slope_with_log_volume_eV": -2.05, "least_direct_gap_slope_with_log_volume_eV": -2.05, "hydrostatic_bulk_modulus_GPa": 15.1}, "measured": ["The measured bulk modulus is 11.5 ± 0.7 GPa, by x-ray diffraction under pressure, on a single crystal (Downs and Palmer, American Mineralogist, 1994).", "Another published value of the bulk modulus is 16.4 GPa, a Voigt–Reuss–Hill average, at room temperature, from elastic constants by Brillouin scattering, on a single crystal (assessed by Pabst and Gregorová, Ceramics – Silikáty, 2013).", "A bulk modulus that is fitted to volumes under pressure depends on how fast the fit lets it rise with pressure, and can be off by several per cent. At room temperature it also tends to lie below its value at 0 K.", "Crystals usually soften as they warm, so a modulus that is measured at room temperature tends to lie below the true one at 0 K.", "Measured: bulk modulus 11.5 GPa (α-cristobalite (cristobalite I))."], "ground_state": {"method": "r²SCAN", "program": "dft", "energy_above_hull_meV_per_atom": 7, "band_gap_eV": 6.34, "magnetic_order": "none"}, "notes_on_the_results": {"notes": ["With 2% less and more volume (steps of 0.02 in ln V), and the shape and atoms relaxed, the pressure changes by +0.27 and −0.33 GPa, which is a bulk modulus of 15.1 GPa. Each 1% of volume changes a by 0.29% and c by 0.41%.", "The r²SCAN gap changes by +41 meV when squeezed and by −42 meV when stretched, so dE/d ln V is −2.05 eV and dE/dP is 136.2 meV per GPa.", "The gap stays direct, so the least direct gap has nearly the same slope.", "The remaining notes are on the crystal's structure and ground state.", "The crystal lies 7 meV per atom above another structure of this formula, a measured one (COD 9005017) in space group P3_221."]}, "run_times": {"this_property": ["r²SCAN relaxation in a fixed cell, 5 runs (12 atoms, 216 k-points): from 5 s (2 steps) to 9 s (4 steps) on 16 vCPUs (AMD EPYC), summing to 35 s.", "r²SCAN single point with band energies, 3 runs (12 atoms, 64 k-points, bands at 29 k-points): 8 to 9 s each on 4 vCPUs (AMD EPYC), summing to 25 s.", "Together these used 11 vCPU-minutes."]}}